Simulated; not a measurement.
{"material": "amorphous SiO₂/largely crystalline HfO₂ with an oxide layer of 75% Po and 25% In", "family": "dipole layers between amorphous silica and largely crystalline hafnia", "design": {"dopant": "Po", "codopant": "In", "share": 25}, "added_cations_1e14_per_cm2": {"In": 1.81, "Po": 5.44}, "method": "Learned potentials made this structure. NEP89 quenched the two films, and PET-MAD relaxed them, and then, with every mass set to 25 u, melted the middle of the stack at 5000 K, held it at 3200 K for 4.5 ps, cooled it to 1400 K in 9 ps and then to 100 K, and relaxed it. r²SCAN at 500 eV (PAW, Γ point, dipole correction) then relaxed it for up to 12 steps, towards 0.12 eV/Å. Atoms tagged 0 stayed where the potentials put them, and those tagged 2 moved as one body. The undoped stacks' and crystalline oxides' values were calculated beforehand in the DFT code, with the same PAW files. A threshold shift is the vacuum step of a blank, which is the same stack with a layer of HfO₂, less this stack's.", "check_against_measurements": "This method missed its check: for six elements, differences between mean shifts were 0.32 V off, where 0.25 was allowed and predicting no change gives 0.44. That supports a large change's direction, and not its size. The other quantities are unchecked. No measured shift was compared for In. No measured shift was compared for Po.", "limits": "There is no silicon channel, gate metal or fixed charge, and the layer was put at the interface by hand. The potentials have no explicit long-range electrostatics. PET-MAD's energies favour large dipoles more than r²SCAN's do, so it probably exaggerates differences between layers. The slab's free faces can set its gap. The melt's height is fixed by an assumed volume for each oxide, which the added thickness mostly repeats.", "note": "This is one small glass. Its step scatters from glass to glass by 0.6 to 1.2 V, depending on the layer, so only the mean of many is a prediction. A state's shares are as the DFT code divides it among the atoms, and another division would give other shares.", "zero_of_the_shifts": "The blank only adds HfO₂ to HfO₂, which should shift nothing, yet its vacuum step lies 0.26 ± 0.05 V from that of the stack with no layer, for an unknown cause. So the zero of these shifts is unsure by about that much, and those from the blank were mostly more negative than the measured ones.", "threshold_shift_of_all_cells_V": {"mean": -0.716, "standard_error": 0.068, "cells": 125, "mean_from_the_stack_with_no_layer": -0.455}, "r2SCAN": {"vacuum_step_hafnia_less_silica_eV": 1.287, "slab_gap_eV": 0.602, "highest_filled_state_shares": {"O": 0.95, "Si": 0.0, "Hf": 0.05, "In": 0.0, "Po": 0.0}, "lowest_empty_state_shares": {"O": 0.47, "Si": 0.03, "Hf": 0.0, "In": 0.01, "Po": 0.5}, "threshold_shift_V": -2.837, "largest_force_left_eV_per_angstrom": 0.082, "dopants": {"In": {"effective_coordination_number": 5.46, "oxygen_bond_angstrom": 2.174, "share_of_its_oxygens_on_Si": 0.18, "share_of_its_oxygens_on_Hf": 0.64}, "Po": {"effective_coordination_number": 4.09, "oxygen_bond_angstrom": 2.106, "share_of_its_oxygens_on_Si": 0.32, "share_of_its_oxygens_on_Hf": 0.56}}, "Si_O_Si_bridges": 42, "oxygens_on_one_Si": 12, "O_O_bonds": 0}, "structure_from_the_learned_potentials": {"cell_angstrom": [10.5, 10.5, 30.0], "elements": "O O Si O O O O O O O Si O O O Si Si O O Si Si O O Si Si O O Si O Si Si O Si Si Si Si Si O Si Si O Si O Si O O O O O Si O O O O O O Si O O O O O O O Si O O Si O O O O O Hf O O Hf O O O O O Hf Hf Hf O Hf O O O O Hf O O O Hf O O Hf Hf O O O O O O O Hf O O O Hf Hf Hf O O O O O O O O Hf O O O Hf Hf Hf O Hf O Hf O O Hf O O O O Hf Hf Hf O O O O O In Po Po Po O O O O O O O O Po In O O O O Po Po", "tags": "01011101001011010000100101111100011100000000010100001111011111011111100021121221221111222221221111221121121221112112212122112112122221121122122111111111111111111111111", "positions_angstrom": [[8.918, 8.432, 8.554], [3.275, 0.036, 12.386], [9.775, 1.052, 7.32], [7.939, 10.051, 10.38], [9.831, 8.184, 11.034], [5.633, 0.538, 11.235], [4.837, 8.443, 8.152], [5.252, 6.438, 18.002], [6.283, 1.078, 8.767], [0.777, 1.049, 6.732], [7.268, 7.97, 15.108], [5.702, 6.305, 5.723], [0.814, 0.237, 11.089], [4.983, 6.702, 10.161], [7.134, 6.383, 6.595], [1.656, 10.232, 12.365], [3.78, 4.45, 5.468], [2.109, 9.531, 5.608], [1.842, 8.138, 6.449], [5.511, 2.351, 8.122], [10.441, 6.733, 13.282], [2.535, 3.349, 7.422], [4.111, 5.93, 6.119], [8.796, 3.284, 10.552], [6.579, 3.515, 7.899], [1.514, 8.627, 12.432], [0.509, 1.425, 10.059], [5.035, 1.404, 16.484], [0.47, 7.456, 11.94], [8.546, 8.54, 10.124], [4.159, 5.885, 7.743], [8.142, 3.76, 7.621], [2.794, 3.078, 8.991], [10.382, 1.102, 14.567], [2.15, 5.053, 11.332], [8.536, 3.318, 13.467], [8.94, 2.442, 7.02], [2.239, 0.499, 6.306], [9.228, 8.556, 6.963], [8.087, 7.658, 6.194], [5.133, 6.892, 8.586], [8.111, 5.044, 6.596], [3.501, 2.99, 6.157], [4.367, 2.756, 9.19], [4.866, 2.257, 6.647], [10.289, 2.697, 10.721], [2.849, 6.98, 5.8], [8.546, 4.042, 11.966], [3.508, 9.333, 8.481], [3.264, 0.193, 7.587], [6.653, 6.576, 8.138], [2.259, 8.384, 8.018], [7.338, 7.601, 10.634], [1.332, 6.422, 11.025], [4.2, 3.906, 17.045], [4.409, 9.955, 11.386], [0.204, 7.961, 6.506], [2.341, 4.317, 9.903], [7.664, 2.124, 10.622], [7.294, 2.295, 13.57], [5.149, 8.614, 11.915], [4.679, 4.401, 14.511], [8.663, 4.085, 9.132], [6.909, 0.778, 10.22], [3.584, 9.715, 10.027], [0.492, 1.244, 16.025], [5.934, 7.294, 11.349], [1.936, 1.803, 9.45], [9.917, 2.471, 13.795], [9.102, 10.183, 6.711], [2.8, 1.732, 5.375], [9.939, 0.973, 8.94], [10.275, 8.004, 24.198], [4.972, 0.183, 20.877], [8.454, 0.536, 20.948], [6.775, 2.756, 24.201], [0.062, 6.562, 19.102], [1.528, 4.05, 24.573], [3.275, 1.281, 22.811], [8.503, 7.721, 16.086], [10.273, 9.256, 22.615], [3.275, 2.755, 24.199], [5.804, 2.801, 17.818], [0.046, 1.422, 20.5], [4.354, 2.642, 19.581], [1.264, 5.428, 17.78], [8.525, 1.61, 24.625], [3.275, 6.532, 22.813], [6.776, 6.531, 22.813], [8.524, 9.299, 24.573], [8.525, 5.419, 23.1], [9.072, 0.098, 14.567], [10.276, 6.534, 22.809], [1.524, 1.608, 24.623], [1.245, 10.454, 17.564], [1.048, 0.422, 13.666], [4.993, 5.193, 20.918], [6.636, 5.937, 19.783], [3.275, 8.005, 24.2], [5.025, 1.609, 24.624], [2.415, 6.083, 14.585], [10.19, 5.787, 16.454], [10.274, 1.282, 22.812], [2.785, 9.602, 18.851], [2.574, 1.578, 17.896], [5.026, 6.859, 24.625], [8.077, 5.405, 16.257], [6.774, 9.254, 22.616], [10.274, 4.006, 22.618], [5.326, 9.217, 18.295], [3.961, 7.614, 18.946], [10.182, 4.9, 20.369], [6.776, 8.004, 24.2], [0.464, 3.998, 18.803], [7.608, 8.435, 13.574], [5.021, 4.05, 24.573], [8.522, 4.051, 24.575], [8.156, 8.696, 19.212], [6.775, 1.282, 22.813], [2.615, 7.088, 17.114], [8.527, 6.858, 24.625], [5.025, 0.169, 23.1], [8.34, 5.649, 20.904], [1.502, 5.181, 21.089], [3.275, 4.005, 22.615], [3.247, 4.181, 20.453], [6.508, 9.571, 19.89], [1.524, 0.169, 23.098], [10.387, 0.608, 18.794], [5.025, 5.419, 23.1], [5.024, 9.299, 24.573], [8.524, 0.17, 23.1], [6.775, 4.004, 22.617], [8.582, 4.579, 14.449], [9.332, 7.718, 17.999], [1.523, 9.3, 24.571], [0.385, 8.73, 17.081], [1.902, 2.494, 20.466], [3.275, 9.254, 22.616], [10.275, 2.755, 24.201], [3.216, 0.876, 20.004], [1.524, 5.42, 23.1], [1.524, 6.859, 24.625], [7.03, 3.808, 16.646], [6.15, 6.19, 12.512], [6.578, 9.472, 15.527], [2.701, 10.072, 16.007], [4.702, 9.85, 16.478], [7.227, 0.041, 13.782], [0.69, 5.013, 14.306], [7.224, 2.339, 20.62], [4.17, 8.006, 15.311], [2.931, 5.734, 19.115], [3.628, 5.398, 11.914], [6.732, 3.966, 19.257], [9.164, 3.011, 20.388], [6.513, 6.54, 15.339], [7.99, 6.11, 18.172], [1.546, 0.152, 21.016], [2.098, 8.105, 15.37], [4.5, 5.932, 16.042], [6.74, 1.199, 18.896], [5.558, 7.742, 20.26], [1.705, 4.076, 16.251], [1.433, 4.17, 12.47], [3.03, 2.477, 16.129], [5.214, 4.385, 12.646]]}, "structure_after_r2SCAN": {"cell_angstrom": [10.5, 10.5, 30.0], "elements": "O O Si O O O O O O O Si O O O Si Si O O Si Si O O Si Si O O Si O Si Si O Si Si Si Si Si O Si Si O Si O Si O O O O O Si O O O O O O Si O O O O O O O Si O O Si O O O O O Hf O O Hf O O O O O Hf Hf Hf O Hf O O O O Hf O O O Hf O O Hf Hf O O O O O O O Hf O O O Hf Hf Hf O O O O O O O O Hf O O O Hf Hf Hf O Hf O Hf O O Hf O O O O Hf Hf Hf O O O O O In Po Po Po O O O O O O O O Po In O O O O Po Po", "tags": "01011101001011010000100101111100011100000000010100001111011111011111100021121221221111222221221111221121121221112112212122112112122221121122122111111111111111111111111", "positions_angstrom": [[8.918, 8.432, 8.554], [3.244, 0.103, 12.383], [9.775, 1.052, 7.32], [7.935, 10.098, 10.367], [9.836, 8.256, 11.004], [5.612, 0.571, 11.244], [4.837, 8.443, 8.152], [5.097, 6.831, 18.121], [6.283, 1.078, 8.767], [0.777, 1.049, 6.732], [7.159, 8.236, 15.17], [5.702, 6.305, 5.723], [0.79, 0.295, 11.107], [4.998, 6.707, 10.158], [7.134, 6.383, 6.595], [1.615, 10.318, 12.4], [3.78, 4.45, 5.468], [2.109, 9.531, 5.608], [1.842, 8.138, 6.449], [5.511, 2.351, 8.122], [10.321, 6.85, 13.26], [2.535, 3.349, 7.422], [4.111, 5.93, 6.119], [8.78, 3.325, 10.579], [6.579, 3.515, 7.899], [1.463, 8.716, 12.464], [0.493, 1.461, 10.061], [4.939, 1.734, 16.483], [0.444, 7.523, 11.951], [8.537, 8.586, 10.124], [4.159, 5.885, 7.743], [8.142, 3.76, 7.621], [2.794, 3.078, 8.991], [10.345, 1.294, 14.577], [2.112, 5.079, 11.388], [8.489, 3.524, 13.498], [8.94, 2.442, 7.02], [2.239, 0.499, 6.306], [9.228, 8.556, 6.963], [8.087, 7.658, 6.194], [5.133, 6.892, 8.586], [8.111, 5.044, 6.596], [3.501, 2.99, 6.157], [4.367, 2.756, 9.19], [4.866, 2.257, 6.647], [10.272, 2.729, 10.726], [2.849, 6.98, 5.8], [8.522, 4.142, 11.946], [3.508, 9.333, 8.481], [3.264, 0.193, 7.587], [6.653, 6.576, 8.138], [2.259, 8.384, 8.018], [7.319, 7.664, 10.636], [1.313, 6.472, 11.055], [4.12, 4.223, 17.144], [4.374, 9.996, 11.389], [0.204, 7.961, 6.506], [2.334, 4.293, 9.955], [7.644, 2.158, 10.658], [7.215, 2.529, 13.623], [5.094, 8.646, 11.893], [4.56, 4.724, 14.622], [8.663, 4.085, 9.132], [6.893, 0.812, 10.237], [3.57, 9.752, 10.014], [0.428, 1.482, 16.032], [5.916, 7.341, 11.356], [1.918, 1.807, 9.424], [9.853, 2.653, 13.818], [9.102, 10.183, 6.711], [2.8, 1.732, 5.375], [9.939, 0.973, 8.94], [10.031, 8.368, 24.25], [4.775, 0.574, 20.956], [8.133, 0.852, 20.99], [6.531, 3.12, 24.252], [-0.139, 6.902, 19.106], [1.284, 4.413, 24.624], [3.031, 1.645, 22.862], [8.432, 8.022, 16.098], [10.029, 9.619, 22.666], [3.031, 3.119, 24.25], [5.73, 3.118, 17.883], [-0.211, 1.74, 20.547], [4.165, 2.996, 19.736], [1.11, 5.772, 17.881], [8.281, 1.974, 24.676], [3.031, 6.896, 22.864], [6.532, 6.895, 22.864], [8.279, 9.663, 24.624], [8.281, 5.783, 23.151], [9.028, 0.287, 14.538], [10.032, 6.897, 22.86], [1.28, 1.972, 24.674], [1.115, 10.726, 17.675], [1.004, 0.567, 13.674], [4.779, 5.587, 20.954], [6.417, 6.318, 19.836], [3.031, 8.369, 24.251], [4.781, 1.973, 24.676], [2.265, 6.405, 14.637], [10.111, 6.038, 16.354], [10.03, 1.646, 22.864], [2.584, 9.903, 18.988], [2.45, 1.885, 17.997], [4.782, 7.223, 24.676], [8.009, 5.664, 16.295], [6.53, 9.618, 22.668], [10.03, 4.37, 22.67], [5.144, 9.594, 18.447], [3.814, 8.04, 19.111], [9.949, 5.224, 20.438], [6.532, 8.368, 24.251], [0.222, 4.358, 18.829], [7.444, 8.693, 13.618], [4.777, 4.414, 24.625], [8.278, 4.415, 24.626], [7.92, 9.017, 19.258], [6.531, 1.646, 22.864], [2.509, 7.411, 17.148], [8.283, 7.222, 24.676], [4.781, 0.532, 23.151], [8.122, 6.009, 20.938], [1.267, 5.554, 21.124], [3.031, 4.369, 22.666], [3.025, 4.55, 20.537], [6.385, 9.999, 20.091], [1.28, 0.533, 23.149], [10.208, 0.938, 18.815], [4.781, 5.783, 23.152], [4.78, 9.663, 24.624], [8.28, 0.534, 23.151], [6.531, 4.368, 22.668], [8.504, 4.809, 14.441], [9.125, 8.084, 18.072], [1.279, 9.663, 24.622], [0.246, 9.026, 17.149], [1.646, 2.86, 20.508], [3.031, 9.617, 22.667], [10.031, 3.119, 24.252], [3.001, 1.263, 20.143], [1.28, 5.783, 23.152], [1.28, 7.223, 24.676], [7.036, 4.036, 16.714], [6.149, 6.261, 12.532], [6.514, 9.77, 15.628], [2.605, 10.367, 16.132], [4.621, 10.179, 16.599], [7.159, 0.278, 13.89], [0.606, 5.257, 14.44], [6.94, 2.749, 20.741], [4.091, 8.338, 15.345], [2.738, 6.069, 19.155], [3.61, 5.468, 11.917], [6.51, 4.341, 19.318], [8.916, 3.344, 20.468], [6.408, 6.809, 15.421], [7.857, 6.424, 18.16], [1.292, 0.51, 21.06], [2.025, 8.424, 15.452], [4.369, 6.273, 16.186], [6.53, 1.559, 18.997], [5.377, 8.13, 20.389], [1.626, 4.394, 16.35], [1.418, 4.272, 12.578], [2.935, 2.787, 16.269], [5.137, 4.539, 12.8]]}, "run_times": ["melt and quench of 2 cells with the learned potential PET-MAD, 64 runs (167 atoms): 2,156 to 4,934 s each on 4 vCPUs (AMD EPYC, Intel Xeon).", "r²SCAN relaxation, 125 runs (167 atoms): 555 to 2,486 s each on 16 vCPUs (AMD EPYC, Intel Xeon).", "HSE06 single point, 4 runs (167 atoms): 668 to 1,699 s each on 16 vCPUs (AMD EPYC, Intel Xeon)."]}